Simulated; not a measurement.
{"title": "A matched pair for the selective deposition of Ru: Ru(EtCp)₂, with BuSH as the inhibitor, on O-covered Ru and on SiOCH", "precursor": "Ru(EtCp)₂ [bis(ethylcyclopentadienyl)ruthenium]", "inhibitor": "BuSH [butanethiol]", "series": ["Selective deposition: Ru(EtCp)₂ [bis(ethylcyclopentadienyl)ruthenium], after BuSH [butanethiol], on two surfaces. The first is each member in turn, and the second is methylated amorphous SiO₂ (a model of SiOCH), with 2.8 Si–CH₃ and 1.4 OH per nm²"], "method": "Plane-wave PAW DFT, on periodic slabs. Learned potentials quenched any glass and proposed the poses and paths, and r²SCAN+rVV10 refined the lowest, so it gives the structures, bond lengths and charges. The other functionals' energies are single points on those structures, with hybrids only where the slab has a gap. A lower pose or path may exist, and only a few sorts of first reaction were searched. On a layer those were up to three sorts at what is left of the surface, and one attack on the inhibitor.", "known_errors": "Such calculations failed our test of whether they predict a measured selectivity. A kinetic rule, which we fixed beforehand, turned their energies into a call of growth on one surface, on the other, or with no selectivity. It was right for 22 of 50 published cases (44%), where always saying “no selectivity” is right for 25. Of the 25 selective cases it got 6 and had 3 backwards, and it called 9 of the other 25 selective. Where all the functionals agreed it was right for 19 of 38. On 24 further cases it got 11, as does that same guess. This tests the slabs, the energies and that rule together, and says nothing of any one energy's accuracy. The simpler comparisons of rates that are given here weren't tested themselves, and neither they nor the methods' agreement should be read as a forecast of whether or where a film grows. Each surface is one small, ideal patch, which is taken to stay as it is. A rate is that of the most reactive site that was found, however scarce, so a face with few such sites can seem as reactive as one with many. Steps, grain boundaries, dirt, later reactions, the precursor's decomposition in the gas and the growth of nuclei are left out, so a ratio of first steps' rates isn't a film's selectivity. This method's transition states missed our check against measurements: r²SCAN+rVV10 put 18 of 19, mostly of small molecules on silicon and metals, lower against the gas than experiments do, and was off by 0.38 eV on average (76% of their mean size, or 3.7 decades in a rate at 250 °C), and rev-vdW-DF2 by 0.30 eV (59%). A second check judged r²SCAN+rVV10's mean errors by pass marks that we fixed beforehand. Its measurements are mostly of small molecules, and its desorptions mostly of weakly bound ones, near 200 K. The 55 free-energy barriers to desorption from metals were 22% off, mostly too high, which passes, but is no better than guessing one value for all (rev-vdW-DF2 was 30% off, mostly too low, and misses). Without Au and Ag r²SCAN+rVV10's error is 32%, which would miss. The 31 on bare oxides and graphite were 18% off, which passes (rev-vdW-DF2 was 29% off, and misses). The 20 prefactors of desorption were 1.5 decades off, mostly too high, which only just passes, but is no better than guessing one value for all. The 16 free-energy barriers to a first reaction on metals were 26% off, mostly too low, which misses (rev-vdW-DF2 was 26% off, mostly too low, and misses). The 14 free-energy barriers to a layer's decomposition on metals were 51% off, mostly too high, which misses, and is no better than guessing one value for all (rev-vdW-DF2 was 50% off, and misses). The worst was four times too high, in a perfect layer that left its fragments no free site, and 3 more layers gave no value. The 10 chances that a precursor reacts at a collision were 4.2 decades off, too high in 8, which misses, and is no better than guessing one value for all (rev-vdW-DF2 was 4.0 decades off, too high in 8, and misses). About half of those references are our estimates from the dose that saturates a face, whereas the calculation is for its best site. The 12 chances that H₂ or CH₄ reacts at a collision with a metal were 1.6 decades off, too high in 12, which passes (rev-vdW-DF2 was 1.0 decades off, too high in 10, and passes). The 43 full layers' densities were 27% off, which misses. On metals the outcome was right for 42 of 43 molecules that react on heating, and 18 of 27 that leave whole, which misses. Another 5 of its slowest cases hadn't ended. No rate was checked for a precursor of Mo, Ru or Hf, on a native oxide, or for any precursor on a layer. The SiOCH slab may not be in its lowest form. ", "definitions": "Energies are electronic ones, in eV, with no zero-point term. A binding energy, a top and a reaction energy count from the surface and the molecule apart, and are negative where they lie lower. A reaction's top is its highest saddle, or what stands in for one, and its products may lie higher still. Its barrier is that top above the whole molecule's bound state, as it's given. No barrier was searched between that state and the gas or a path's start, so the desorption barrier is taken as the binding's size. A reaction's values are those of the site where its path was followed, and its product may lie lower at another. A table of the fastest reaction's rates takes each method's own fastest at each temperature. But on a layer each reaction's way in from the gas was followed too, and gives the top where it's the harder step. A layer's loss counts from the intact layer, with any co-reactant apart. It's that of one of the better-held molecules, so a weaker one may go sooner, and the last ones later. A method that has no value for it is given r²SCAN+rVV10's in the fates. Those and the uptakes are a freshly dosed layer's, before any co-reactant. A star marks what is bound to the surface, and ·H a molecule or ligand that has taken up a hydrogen.", "rates": {"about": "Rates are by transition-state theory, from each named method's energies on r²SCAN+rVV10's structures, with a value for each temperature. The spread is the range of the methods' logarithms. rev-vdW-DF2 and optB88-vdW are close kin, so their agreement shows little. Gases are ideal, with their translation, rigid rotation, symmetry number and spin. Calculated vibrations are r²SCAN+rVV10's harmonic ones, of the whole molecule and of the surface's light atoms that it engages. A small imaginary one counts as real, and any under 50 cm⁻¹ is raised to that. Estimated vibrations come from a rule of ours, which turns a gas's rigid motions into soft vibrations and is fitted to calculated ones, so their prefactors are only typical ones. On 919 calculated states, most of them outside that fit, it misses the free energy's thermal part by 12% on average (about 13-fold in a rate at 280 °C), and by far more with bulky ligands, so it's shifted to match a like calculated state where there is one. For a bulky precursor that is bonded or reacting on an insulator's layer, that shift instead comes from fits of ours to how tightly its structure is held, made on about 4,000 calculated states. With each face left out in turn, they miss those states' thermal part by 5% on average (about threefold in a rate at 250 °C). They're less sure in the most crowded states, and at a top that is no saddle. On a conductor's layer the same fits are used, and are less sure, since they were made on insulators. They're corrected there by half of their mean miss on the clean face, for that precursor or else for others. Every site is taken to cover 0.2 nm², to match the calculated one, to ignore its neighbours and to trap each molecule that strikes it while it's empty. Desorption follows from that by detailed balance. “At once” marks a constant over kT/h, about 10¹³ s⁻¹, where this theory fails and no spread is given. A reaction's rate is how fast an unreacted site is converted for good, if that were its only reaction. A product can fall back until its by-product leaves, or until a further step uses it up, which is assumed to take a second. Only the time that a site spends unreacted is counted, so a rate can exceed that step's. A layer's group that leaves as a molecule counts as lost only once it's in the gas. An H atom that splits off an arriving molecule on a metal is assumed not to return. The rate includes the wait for a molecule, so it can't exceed the collisions, and methods that all reach that limit may still differ on the barrier. Tunnelling, other conformers and a weakly bound molecule's free gliding are left out, so the spread isn't the whole error. These are single steps on an ideal face, and not rates of growth.", "celsius": [150, 250, 350], "pressures_Pa": {"precursor": 10, "inhibitor": 100}}, "surfaces": {"O-covered Ru": {"is": "Ru(0001), with a quarter layer of O in hcp hollows (2×2)", "work_function_eV": {"r²SCAN+rVV10": 5.29}}, "SiOCH": {"is": "methylated amorphous SiO₂ (a model of SiOCH), with 2.8 Si–CH₃ and 1.4 OH per nm²", "note": "This is one patch of 1.5 nm² of one glass, whose sites differ from each other and from other patches'. It has strained small rings, and hollows about 5 Å deep. Its methyls are all on top, where a real low-k film also has them inside, and often pores.", "slab's_band_edges_from_the_vacuum_eV": {"r²SCAN+rVV10": {"highest_filled": -7.73, "lowest_empty": -1.43}, "HSE06-D3(BJ)": {"highest_filled": -8.57, "lowest_empty": -1.24}}}}, "precursor_on_the_clean_surfaces": {"O-covered Ru": {"cell": "1.01 nm², 68 atoms before the gas, 3×3 k-points and 540 eV", "doubts": ["Some of these results are doubtful; see the notes after them."], "whole_molecule": {"held_by": "1 bond between its C and the face's Ru", "shortest_distances_Å": {"its C to the face's Ru": 2.44}, "bader_charge_of_the_bound_molecule_e": 0.11, "binding_energy_eV": {"r²SCAN+rVV10": -1.51, "rev-vdW-DF2": -1.2, "optB88-vdW": -1.4, "spread": "0.31 eV (21%)"}, "vibrations": "calculated"}, "fastest_reaction_by_r²SCAN+rVV10_at_250_C": {"equation": "Ru(EtCp)₂ → C₁₄H₁₇Ru* + H*, by C–H scission, on the face's metal atoms", "doubts": ["Some of these results are doubtful; see the notes after them."], "sort": "scission of one of its C–H bonds on the face's metal atoms", "lengths_at_its_top_Å": {"C–H, parting": 1.66}, "bader_charge_of_the_gas's_atoms_at_its_end_e": -0.33, "reaction_energy_eV": {"r²SCAN+rVV10": -1.49, "rev-vdW-DF2": -1.12, "optB88-vdW": -1.24, "spread": "0.37 eV (25%)"}, "vibrations": "calculated", "log10_prefactor_per_second_at_250_C": 13.7, "notes_on_the_results": {"doubts": ["By r²SCAN+rVV10 at 250 °C its H could return within a second, so its rate holds only if that H is carried off.", "Its reaction energy is that of a lower form of the product, to which no way was calculated."]}}, "other_reactions": [{"equation": "Ru(EtCp)₂ → C₁₄H₁₇Ru* + H*, by C–H scission, with the H going to the face's O", "doubts": ["Some of these results are doubtful; see the notes after them."], "r²SCAN+rVV10": {"reaction_energy_eV": -1.55}, "notes_on_the_results": {"doubts": ["At 250 °C its product mostly falls back.", "A stretch of its way has no located saddle, and a higher one may lie there.", "One of its bonds parts where no saddle was located, so its saddle is that of another stage.", "Its reaction energy is that of a lower form of the product, to which no way was calculated."]}}, {"equation": "Ru(EtCp)₂ → Ru(EtCp)* + EtCp*", "doubts": ["Some of these results are doubtful; see the notes after them."], "r²SCAN+rVV10": {"reaction_energy_eV": -1.89}, "notes_on_the_results": {"doubts": ["Its top is a saddle that a separate search of ours found, and wasn't converged again here.", "Its reaction energy is that of a lower form of the product, to which no way was calculated."]}}], "notes_on_the_results": {"doubts": ["The bound molecule comes within 2.4 Å of its periodic image, so its energy includes that contact."]}}, "SiOCH": {"cell": "1.45 nm², 109 atoms before the gas, 1×1 k-points and 540 eV", "whole_molecule": {"held_by": "no bond or hydrogen bond, going by distances", "shortest_distances_Å": {"its C to the face's H": 2.1}, "bader_charge_of_the_bound_molecule_e": 0.03, "binding_energy_eV": {"r²SCAN+rVV10": -0.84, "rev-vdW-DF2": -0.77, "optB88-vdW": -1.1, "HSE06-D3(BJ)": -0.97, "ωB97M-V": -0.9, "spread": "0.33 eV (39%)"}, "vibrations": "calculated", "desorption": {"log10_prefactor_per_second_at_250_C": 17.3, "log10_rate_constant_per_second": {"r²SCAN+rVV10": [8.6, 10.3, 11.4], "rev-vdW-DF2": [9.3, 10.9, 11.9], "optB88-vdW": [5.5, 7.8, 9.3], "HSE06-D3(BJ)": [7.0, 9.0, 10.3], "ωB97M-V": [7.8, 9.6, 10.8], "spread": [3.8, 3.1, 2.6]}}}, "fastest_reaction_by_r²SCAN+rVV10_at_250_C": {"equation": "O–H* + Ru(EtCp)₂ → O–Ru(EtCp)* + EtCpH", "doubts": ["Some of these results are doubtful; see the notes after them."], "sort": "exchange of its EtCp with the face's O–H", "lengths_at_its_top_Å": {"O–H, parting": 1.24, "H–C, forming": 1.35, "Ru–O, forming": 2.17}, "reaction_energy_with_the_by_product_in_the_gas_eV": {"r²SCAN+rVV10": 1.98, "rev-vdW-DF2": 1.89, "optB88-vdW": 1.57, "HSE06-D3(BJ)": 1.96, "ωB97M-V": 2.02, "spread": "0.45 eV (23%)"}, "desorption_barrier_of_the_by_product_eV": {"r²SCAN+rVV10": 1.73, "rev-vdW-DF2": 1.62, "optB88-vdW": 1.71, "HSE06-D3(BJ)": 1.57, "ωB97M-V": 1.57, "spread": "0.16 eV (9%)"}, "vibrations": "calculated", "log10_prefactor_per_second_at_250_C": 12.2, "notes_on_the_results": {"doubts": ["A stretch of its way has no located saddle, and a higher one may lie there."]}}}}, "inhibitor_on_the_clean_surfaces": {"O-covered Ru": {"cell": "1.01 nm², 68 atoms before the gas, 3×3 k-points and 540 eV", "whole_molecule": {"held_by": "1 bond between its S and the face's Ru and 1 hydrogen bond between its H and the face's O", "shortest_distances_Å": {"its S to the face's Ru": 2.4, "its H to the face's O": 2.27}, "bader_charge_of_the_bound_molecule_e": 0.14, "binding_energy_eV": {"r²SCAN+rVV10": -1.9, "rev-vdW-DF2": -1.67, "optB88-vdW": -1.74, "spread": "0.23 eV (12%)"}, "vibrations": "calculated", "desorption": {"log10_prefactor_per_second_at_250_C": 18.1, "log10_rate_constant_per_second": {"r²SCAN+rVV10": [-3.4, 0.7, 3.5], "rev-vdW-DF2": [-0.7, 2.9, 5.3], "optB88-vdW": [-1.5, 2.3, 4.8], "spread": [2.7, 2.2, 1.8]}}}, "fastest_reaction_by_r²SCAN+rVV10_at_250_C": {"equation": "BuSH → SBu* + H*, by S–H scission, on the face's metal atoms", "doubts": ["Some of these results are doubtful; see the notes after them."], "sort": "scission of its S–H bond on the face's metal atoms", "lengths_at_its_top_Å": {"S–H, parting": 1.69}, "bader_charge_of_the_gas's_atoms_at_its_end_e": -0.36, "reaction_energy_eV": {"r²SCAN+rVV10": -2.57, "rev-vdW-DF2": -2.22, "optB88-vdW": -2.12, "spread": "0.45 eV (18%)"}, "vibrations": "calculated and estimated", "log10_prefactor_per_second_at_250_C": 13.1, "notes_on_the_results": {"doubts": ["Its reaction energy is that of a lower form of the product, to which no way was calculated."]}}, "other_reactions": [{"equation": "BuSH → SBu* + H*, by S–H scission, with the H going to the face's O", "doubts": ["Some of these results are doubtful; see the notes after them."], "r²SCAN+rVV10": {"reaction_energy_eV": -2.24}, "notes_on_the_results": {"doubts": ["Its reaction energy is that of a lower form of the product, to which no way was calculated."]}}]}, "SiOCH": {"cell": "1.45 nm², 109 atoms before the gas, 1×1 k-points and 540 eV", "whole_molecule": {"held_by": "1 hydrogen bond between its S and the face's H and 1 hydrogen bond between its H and the face's O", "shortest_distances_Å": {"its S to the face's H": 2.22, "its H to the face's O": 2.27}, "bader_charge_of_the_bound_molecule_e": 0.06, "binding_energy_eV": {"r²SCAN+rVV10": -0.76, "rev-vdW-DF2": -0.75, "optB88-vdW": -0.96, "HSE06-D3(BJ)": -0.87, "ωB97M-V": -0.77, "spread": "0.21 eV (28%)"}, "vibrations": "calculated", "desorption": {"log10_prefactor_per_second_at_250_C": 16.9, "log10_rate_constant_per_second": {"r²SCAN+rVV10": [9.3, 10.8, 11.7], "rev-vdW-DF2": [9.4, 10.8, 11.8], "optB88-vdW": [6.8, 8.8, 10.1], "HSE06-D3(BJ)": [7.9, 9.6, 10.8], "ωB97M-V": [9.1, 10.6, 11.6], "spread": [2.6, 2.0, 1.7]}}}, "fastest_reaction_by_r²SCAN+rVV10_at_250_C": {"equation": "OH* + BuSH → SBu* + H₂O", "sort": "condensation of its S–H with the face's O–H group", "lengths_at_its_top_Å": {"S–H, parting": 1.76, "Si–O, parting": 1.8, "H–O, forming": 1.11, "Si–S, forming": 2.4}, "reaction_energy_with_the_by_product_in_the_gas_eV": {"r²SCAN+rVV10": 0.29, "rev-vdW-DF2": 0.25, "optB88-vdW": 0.14, "HSE06-D3(BJ)": 0.13, "ωB97M-V": 0.24, "spread": "0.16 eV (55%)"}, "desorption_barrier_of_the_by_product_eV": {"r²SCAN+rVV10": 0.32, "rev-vdW-DF2": 0.26, "optB88-vdW": 0.31, "HSE06-D3(BJ)": 0.26, "ωB97M-V": 0.28, "spread": "0.06 eV (19%)"}, "vibrations": "calculated and estimated", "log10_prefactor_per_second_at_250_C": 11.5}, "other_reactions": [{"equation": "BuSH → SBu* + H*, by S–H scission, opening one of the face's Si–O bonds", "r²SCAN+rVV10": {"reaction_energy_eV": -0.4}, "notes_on_the_results": {"doubts": ["At 250 °C its product mostly falls back."]}}]}}, "inhibitor_layers": {"O-covered Ru": {"form": "a layer of C₄H₉S from BuSH, held by S–Ru bonds (BuSH → C₄H₉S* + ½ H₂)", "molecules_in_the_cell": 10, "molecules_per_nm2": 5.7, "height_Å": 6.7, "bonds_to_the_face": {"S–Ru": {"for_each_molecule": 2.7, "mean_Å": 2.44}}, "share_of_the_face_hidden_from_above": 0.98, "widest_opening_from_above_Å": 0.7, "widest_opening_with_one_missing_Å": 1.4, "energy_of_adding_the_first_eV": {"r²SCAN+rVV10": -2.21, "rev-vdW-DF2": -1.95, "optB88-vdW": -1.94, "spread": "0.27 eV (12%)"}, "loss_by_heat": {"equation": "C₄H₉S* → C₄H₉* + S*", "doubts": ["Its top is the highest structure on the lowest way through all that DFT's search calculated, and may be no true saddle.", "Some of these results are doubtful; see the notes after them."], "vibrations": "calculated and estimated", "log10_rate_of_crossing_its_top_per_molecule_per_second": {"r²SCAN+rVV10": [5.4, 7.0, 8.1], "rev-vdW-DF2": [5.3, 6.9, 8.0], "optB88-vdW": [5.8, 7.3, 8.4], "spread": [0.5, 0.4, 0.4]}, "notes_on_the_results": {"doubts": ["An approximate top stands in for its transition state, so its rate is rough. By r²SCAN+rVV10 at 250 °C its product mostly falls back, so its rate of crossing is an upper limit on its decomposing by this path.", "In C₄H₉S* → C₄H₉* + S* nothing was followed to the gas. Its products were reached by no joined path, and may still lie far above their lowest places. So the molecule may decompose nearly as fast as it crosses that top.", "The layer is crowded, in that its weakest molecule gains 0.9 eV less than a lone one in r²SCAN+rVV10. Any one molecule's loss can relieve that, so a fast loss may only thin the layer.", "Some states of C₄H₉S* → C₄H₉* + S* were found at another of the layer's molecules than its first path, so the atoms that are listed for those may be a bystander's."]}}}, "SiOCH": {"no_layer": "No layer was built, since by r²SCAN+rVV10 the whole molecule leaves within a second even at 100 °C, and no reaction that was found would leave a lasting product within an hour at 1 kPa and up to 400 °C."}}, "precursor_on_a_full_layer": {"O-covered Ru": {"note": "These take the layer as given, though r²SCAN+rVV10 doesn't show it to stay at 150 or 250 or 350 °C.", "cell": "1.76 nm², with 259 atoms in the slab and its layer, 2×2 k-points and a cutoff of 540 eV", "not_searched": ["The clean face's reaction Ru(EtCp)₂ → Ru(EtCp)* + EtCp* wasn't searched here."], "whole_molecule": {"held_by": "no bond or hydrogen bond, going by distances", "shortest_distances_Å": {"its Ru to an inhibitor's H": 3.13}, "height_of_its_Ru_above_the_undisturbed_layer's_highest_heavy_atom_Å": 3.3, "bader_charge_of_the_bound_molecule_e": 0.01, "binding_energy_eV": {"r²SCAN+rVV10": -0.55, "rev-vdW-DF2": -0.45, "optB88-vdW": -0.66, "spread": "0.21 eV (38%)"}, "vibrations": "estimated", "desorption": {"log10_rate_constant_per_second": {"r²SCAN+rVV10": ["at once", "at once", "at once"], "rev-vdW-DF2": ["at once", "at once", "at once"], "optB88-vdW": [11.7, 13.0, "at once"]}}}}}, "precursor_on_a_layer_with_one_molecule_missing": {"O-covered Ru": {"note": "These take the layer as given, though r²SCAN+rVV10 doesn't show it to stay at 150 or 250 or 350 °C.", "cell": "1.76 nm², with 245 atoms in the slab and its layer, 2×2 k-points and a cutoff of 540 eV", "not_searched": ["The clean face's reaction Ru(EtCp)₂ → Ru(EtCp)* + EtCp* wasn't searched here."], "whole_molecule": {"held_by": "no bond or hydrogen bond, going by distances", "shortest_distances_Å": {"its H to an inhibitor's H": 2.19}, "height_of_its_Ru_above_the_undisturbed_layer's_highest_heavy_atom_Å": 2.6, "bader_charge_of_the_bound_molecule_e": 0.0, "binding_energy_eV": {"r²SCAN+rVV10": -0.6, "rev-vdW-DF2": -0.55, "optB88-vdW": -0.82, "spread": "0.27 eV (45%)"}, "vibrations": "estimated", "desorption": {"log10_rate_constant_per_second": {"r²SCAN+rVV10": [12.4, "at once", "at once"], "rev-vdW-DF2": ["at once", "at once", "at once"], "optB88-vdW": [9.8, 11.5, 12.5]}}}, "fastest_reaction_by_r²SCAN+rVV10_at_250_C": {"equation": "Ru(EtCp)₂ → C₁₄H₁₇Ru* + H*, by C–H scission, on the face's metal atoms", "doubts": ["Some of these results are doubtful; see the notes after them."], "sort": "scission of one of its C–H bonds on the face's metal atoms", "lengths_at_its_top_Å": {"C–H, parting": 1.7}, "reaction_energy_eV": {"r²SCAN+rVV10": 0.96, "rev-vdW-DF2": 1.32, "optB88-vdW": 1.1, "spread": "0.36 eV (38%)"}, "vibrations": "estimated", "log10_prefactor_per_second_at_250_C": 11.8, "notes_on_the_results": {"doubts": ["By r²SCAN+rVV10 at 250 °C its H could return within a second, so its rate holds only if that H is carried off.", "Its saddle wasn't followed down to the reactants and the products.", "The search met a form of the layer that lies 0.23 eV below the one that it was given, and its energies count from that."]}}, "notes_on_the_results": {"doubts": ["The search met a form of the layer that lies 0.23 eV below the one that it was given, and its energies count from that."]}}}, "comparison": {"about": "These are calculated steps on ideal slabs, and no forecast of whether or where a film grows, even where the methods agree. A rule that we built on such steps called 22 of 50 published cases of selective deposition rightly (44%), where always saying “no selectivity” gets 25. What follows comes from the same states as the rates above. The precursor's uptake is how often an empty site gains it for at least a second. Where the bound molecule stays that long, every collision is assumed to count, less any that a calculated saddle before that state turns back. Otherwise it's the collisions times the chance of its likeliest reaction that leaves its central atom there. It has a range where a product can fall back or carry that atom off, or where the whole molecule, if it ignored its neighbours, would fill most sites but leaves within a second, as the further step that uses that state up takes a second or no time. Where r²SCAN+rVV10 has a by-product leave within that second, its calculated exit is the further step, and gives no range. By our own criterion the inhibitor stays where a lone molecule takes the layer's form within 100 s at 100 Pa, and then can't return to the gas within a second. A form that loses an H to a metal, or an acidic one to a bare metallic nitride's N or a metal's adsorbed O (whose hop to the metal is assumed), stays instead unless it's over 0.2 eV uphill in free energy, with that H adsorbed or gone as H₂ at 0.1 Pa, and always where we lack the H's energy. The layer is then taken to be complete, unless heat removes one of its molecules, or takes one over the top of a scission on a metal (other than a β hydrogen's), within a second, which may only thin it, and the precursor then has no rate. Nor has it where a form that wouldn't last crosses such a top, or loses one of two fragments other than H, sooner than it returns to the gas. Otherwise, where no form stays the surface is taken to be clean, though a few molecules may still break there, and where only another form does, whose layer wasn't calculated, the precursor has no rate. A layer is full by our own cut-off on what a further molecule gains, and a missing molecule's site is as it was before the inhibitor came. Further bonds, cross-links and reactions of a molecule's leftover ligands are left out, and only a few sorts of loss were searched. A form that has given off a by-product is assumed not to return, though on a hydroxylated oxide it might, by taking a neighbouring OH's proton.", "the_inhibitor's_fate": {"O-covered Ru": {"r²SCAN+rVV10": ["thins or decomposes", "thins or decomposes", "thins or decomposes"], "rev-vdW-DF2": ["thins or decomposes", "thins or decomposes", "thins or decomposes"], "optB88-vdW": ["thins or decomposes", "thins or decomposes", "thins or decomposes"]}, "SiOCH": {"r²SCAN+rVV10": ["reacts too slowly to stay", "reacts too slowly to stay", "reacts too slowly to stay"], "rev-vdW-DF2": ["reacts too slowly to stay", "reacts too slowly to stay", "reacts too slowly to stay"], "optB88-vdW": ["reacts too slowly to stay", "reacts too slowly to stay", "reacts too slowly to stay"], "HSE06-D3(BJ)": ["reacts too slowly to stay", "reacts too slowly to stay", "reacts too slowly to stay"], "ωB97M-V": ["reacts too slowly to stay", "reacts too slowly to stay", "reacts too slowly to stay"]}}, "log10_of_the_precursor's_uptake_on_O-covered Ru_over_that_on_SiOCH": {"without the inhibitor": {"r²SCAN+rVV10": ["18.8 to 22.8", 18.6, 15.6], "rev-vdW-DF2": ["19.1 to 22.0", 17.8, 15.0], "optB88-vdW": ["14.4 to 18.1", 14.7, 12.4], "spread": [4.7, 3.9, 3.2]}}, "at_250_C": {"without the inhibitor": "By r²SCAN+rVV10, on O-covered Ru the precursor is taken up by reacting (Ru(EtCp)₂ → C₁₄H₁₇Ru* + H*, by C–H scission, on the face's metal atoms), at about 10^4 s⁻¹. On O-covered Ru that holds only if the H that it loses doesn't return. On SiOCH the precursor is taken up by reacting (O–H* + Ru(EtCp)₂ → O–Ru(EtCp)* + EtCpH), at under 10^-10 s⁻¹. On SiOCH part of that reaction's way has no calculated top, so the rate may be too high. Its calculated uptake is at least tenfold faster on O-covered Ru by all 3 methods."}}, "run_times": {"about": "Measured hours of all the calculations that this pair draws on, most of which other records share. A card is a GPU.", "programs": ["dft", "dft", "PET-MAD-S 1.6.0", "dft-python", "simple-dftd3 1.7"], "r²SCAN+rVV10": {"core_hours": 3219.08, "card_hours": 0.04}, "rev-vdW-DF2": {"core_hours": 319.4}, "optB88-vdW": {"core_hours": 379.89}, "HSE06-D3(BJ)": {"core_hours": 0.17, "card_hours": 0.06}, "ωB97M-V": {"core_hours": 0.43, "card_hours": 0.14}, "searches, and other runs": {"core_hours": 871.93, "card_hours": 0.21}}}